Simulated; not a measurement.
{"formula": "ZnSe2O5", "space_group": "Pbcn", "property": "point defect", "of": {"defect": "Al on Zn's site"}, "method": {"name": "HSE06 supercell at one k-point, with the atoms held where r²SCAN left them after a search in PBEsol, and corrected for its size", "program": "VASP 6.6.1, with our DFT code for the band gap and the permittivities, and pydefect 0.10.1 for the correction"}, "notes": ["Charges from +1 to −1 were calculated, in a supercell of 128 atoms whose images lie 12.5 Å apart. There, at one mean-value k-point, away from Γ, VASP relaxed twelve defect structures with PBEsol, and then, with r²SCAN, the best at each charge that the defect held. A relaxation stops, often at its first step in the second functional, once it is predicted to gain under 4 meV more in the first or 8 meV in the second, and that gain is counted. One that runs out of steps may have up to 50 meV left. The size correction (after Kumagai and Oba) uses a static permittivity of 9.5 to 15.0 by axis.", "Only the nearest neighbours are listed, so longer bonds may be left out.", "The remaining notes are on the crystal's structure and ground state.", "The gap in r²SCAN is typically 20 to 30% too narrow, by our tests."], "caution": "Some of these results are doubtful; see the notes after them.", "values": {"host_band_gap_eV": 4.41, "stable_charges": [1, -1], "transition_levels": [{"charges": "+1/-1", "above_valence_band_eV": 3.04, "below_conduction_band_eV": 1.36}]}, "structure": {"cell": {"a": 6.801, "b": 10.436, "c": 6.055}, "sites": [["Zn", "4c", 0, 0.0597, 0.25], ["Se", "8d", 0.1319, 0.3453, 0.0296], ["O", "4c", 0, 0.4309, 0.25], ["O", "8d", 0.1579, 0.0668, 0.5448], ["O", "8d", 0.1951, 0.2097, 0.1569]], "relaxed_in": "r²SCAN", "starting_structure": "a calculated one from the Materials Project"}, "ground_state": {"method": "r²SCAN", "program": "our DFT code", "energy_above_hull_meV_per_atom": 0, "magnetic_order": "none"}, "notes_on_the_results": {"notes": ["VASP then ran HSE06 on four of the defect's structures and on the perfect cell, with the atoms held. Those are the states that were stable in r²SCAN or might become so, and the hybrid hasn't tested any other charge. The valence-band top is the perfect cell's highest level, moved by r²SCAN's step from its k-point to the true top, and the gap of 4.4 eV is HSE06's by our DFT code.", "As the Fermi level rises through the gap, the defect's charge goes from +1 to −1. (+1/−1) lies 3.04 eV above the valence-band top and 1.36 eV below the conduction-band bottom. It takes more than one electron at once (negative U), and there the charge 0 lies 0.27 eV higher.", "Counting from the valence-band top, the study from r²SCAN's energies, in the same gap, has (+1/0) at 2.76 eV; (0/−1) unsettled at 3.11 eV. That study's energy at a charge of 0 isn't plain r²SCAN's, whose self-interaction tends to spread a carrier. The trapped electron's energy is taken from its orbital, as calculated in the same structure without that carrier.", "At a charge of +1, it has 6 O at 1.92 to 1.95 Å, where Zn had 6 O at 2.08 to 2.13 Å. At a charge of −1, it has 6 O at 1.81 to 1.97 Å, where Zn had 6 O at 2.08 to 2.13 Å, and one O atom has moved 1.2 Å off its site.", "At a charge of −1, HSE06 leaves a force of 0.7 eV/Å, net of any in the perfect cell, on an atom, so that state might gain up to some tenths of an eV by relaxing. With self-interaction taken out, the study in r²SCAN traps an electron 1.65 eV from the conduction-band bottom, at a charge of 0. Methods can differ by half an eV or more on such a carrier, even on one structure.", "HSE06 often makes so wide a gap too narrow, by a few tenths of an eV or, in the widest, by over 2 eV, so levels may lie further from one edge or both than is given, and one just inside the true gap may be missed."], "on_the_method": {"known_error": "Twenty donors' levels were 0.13 eV from measured ones on average, but the eight deeper than 0.1 eV were 0.3 off and the worst 1.2."}}, "run_times": {"this_property": ["Our DFT code, r²SCAN single point (32 atoms, 24 k-points): 18 s on 4 vCPUs (AMD EPYC).", "Our DFT code, HSE06 single point with band energies (32 atoms, 18 k-points, bands at 1 k-point): 2.3 min on 16 vCPUs (AMD EPYC).", "Our DFT code, r²SCAN single point with band energies (32 atoms, 75 k-points, bands at 4 k-points): 12 s on 16 vCPUs (AMD EPYC).", "Our DFT code, r²SCAN DFPT Γ-point phonons, permittivity and Born charges with their ground state (32 atoms, 24 k-points, further k-points of its own for the field's response): 1.7 min on 16 vCPUs (AMD EPYC).", "pydefect, finite-size charge corrections, 19 runs: 2 to 4 s each on 4 vCPUs, summing to 52 s.", "Its runs, timed or not, include those on the perfect crystal, and the semilocal search for the defect's structures."]}}